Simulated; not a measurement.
{"property": "core-level binding energies and their shifts (XPS)", "surface": "hydroxylated anatase TiO₂(001), with 4.7 terminal OH per nm²", "species": "What this step leaves on the surface.", "step": "First ligand exchange, on hydroxylated anatase TiO₂(001), with 4.7 terminal OH per nm²: ZrCl₄ binds at O–H and loses Cl as HCl", "equation": "O–H* + ZrCl₄ → O–ZrCl₃* + HCl", "notation": "A star marks what is bound to the surface.", "molecules": ["ZrCl₄, zirconium tetrachloride", "HCl, hydrogen chloride"], "structure_from": "r²SCAN+rVV10 in our DFT code relaxed it, after a search with a learned potential. In that functional the step's energy is -0.74 eV, where a negative one is downhill. That doesn't show that the step occurs, and the product may have lower forms.", "series": ["Core levels after a step on several surfaces: ZrCl₄ binds at X–H and loses Cl as HCl, changing the surface", "Core levels after a step on hydroxylated anatase TiO₂(001), with 4.7 terminal OH per nm²: MCl₄ binds at O–H and loses Cl as HCl, changing the central atom M", "Core levels after a step on hydroxylated anatase TiO₂(001), with 4.7 terminal OH per nm²: ZrL₄ binds at O–H and loses L as HL, changing the ligand L"], "slab": "The slab was cut from the bulk crystal, with 4 trilayers, of which the lowest 2 are held. Split water has opened every third row of its Ti–O–Ti bridges, at places that were sought with the learned potential PET-MAD and ranked in r²SCAN+rVV10. Its back has the same ending, which is held too. Here its cell has 78 O, 36 Ti, 11 H, Zr and 3 Cl in all, on 1.28 nm², which makes 0.78 of the added species per nm². The spacing of the opened rows is this cell's, and the slab leaves out the real clean face's reconstruction. One OH in six gives no hydrogen bond.", "definition": "A binding energy is the energy that takes one electron out of that atom's core shell, with the other electrons relaxed and the nuclei held, as in the main line of an X-ray photoelectron spectrum (XPS). It counts from the clean face's vacuum level, with the substrate's own lines held where they are on the clean face, as spectra are aligned in practice. A measured spectrum counts from the sample's Fermi level, and so lies several eV lower, so it's the distances between the lines here, the substrate's included, that compare with one. A shift is this line less the other, so that a positive one is a higher binding energy. Its initial-state part is the change in the depth of the shell's Kohn–Sham level without a hole, and its final-state part is the rest, which is negative where the hole is better screened. Satellites, multiplets and vibrations are left out.", "method": "Plane-wave PAW DFT in VASP 6.6.1, in r²SCAN, HSE06 and PBEsol, all on that one structure, with a cutoff of 450 eV, real-space projectors, Gaussian smearing of 0.05 eV, a shifted 2×2 mesh, and the Coulomb kernel cut off across the vacuum. The PAW files are O, Ti_sv, H, Zr_sv and Cl_GW. Each energy is the difference of two self-consistent total energies, with and without the hole (ΔSCF). The hole is spherical and has no spin, and the rest of the core is frozen. The runs have no spin. The electron leaves the slab. Our own classical correction turns the thin slab, with a hole in every cell, into a thick solid with one hole. It treats the hole as a charge in a layered dielectric (after Komsa and Pasquarello, Phys. Rev. Lett. 110, 095505, 2013), whose permittivity is the slab's own answer to a field in r²SCAN. With a hole the bands' fillings are held, with few or no empty bands, so VASP's warnings of too few bands and of their order are expected. The energy is minimised until a step gains under 3 meV, or for at most 16 steps (twice, if those still gain over 30), in PBEsol from the ground state's orbitals, and then in each other functional from the last one's. That aims at the state which grows out of the ground state, though where the hole pulls an empty level down, electrons can drift into it. HSE06 took one point of that mesh, plus r²SCAN's change from there to the whole mesh. Charges are Bader's, from critic2, and count the hole's own. They're only a rough guide to a shift, since a hole makes its atom's basin swell, and the border between two atoms of one element moves easily. So a species' gain of Bader electrons overstates what the hole draws from the slab, most of all where its atom is bonded to the surface. A bond here is a distance within about 0.4 Å of the sum of two covalent radii.", "scale": "The calculation gives only differences, so each functional is made to match one measured line of each element, which no shift depends on: Zr 3d5/2 at 178.8 eV from the Fermi level in zirconium (as given by the X-Ray Data Booklet), with HSE06 made to match r²SCAN on ZrCl4 gas instead; Cl 2p3/2 at 207.39 eV in HCl gas (as given by Beach, 1985); O 1s at 539.9 eV in H2O gas (as given by Ozaki et al., 2016); Ti 2p3/2 at 453.8 eV from the Fermi level in titanium (as given by the X-Ray Data Booklet), with HSE06 made to match r²SCAN on TiCl4 gas instead. ", "known_errors": "Our lab check was on OH, water and small molecules on oxides, half of them on TiO₂. r²SCAN missed 14 measured shifts between two lines of one element in one sample by 0.30 eV on average, or 11% of their mean size (HSE06 by 0.31 eV and PBEsol by 0.29 eV), and by 1.1 at most, and had the right sign in 14 of the 14 of 0.2 eV or more. It missed 4 distances between lines of unlike elements by 0.34 eV on average, or 0.16% (HSE06 by 0.26 eV and PBEsol by 0.53 eV), and by 0.5 at most. That met our own marks. It had no case like this one, with such a species on this sort of substrate, so these values' errors may be larger. A transition metal's own line in a compound is less sure: r²SCAN missed 6 measured shifts of Ti, Cr, Fe and Co between gases by 0.45 eV on average, or 18% (HSE06 by 0.30 eV). The scale of Zr and Ti is set in a metallic crystal, and carries over to other materials less well. On such scales r²SCAN's binding energies of gases were off from measurements by -0.1 to +0.1 eV for Sn, -1.2 to -0.3 eV for Ti, -1.1 to -0.3 eV for Cr, +0.3 to +0.4 eV for Fe and +0.2 to +0.9 eV for Co (at most 0.3%), and no other element was tested. A distance between such a line and another element's has that error too, and shifts between like compounds should be surer. On the molecules by which we chose the PAW files, r²SCAN's shifts differed on average from those of all-electron PySCF, whose whole core relaxes, by 0.05 eV for Zr (2%; 4 molecules; 0.05 eV in the final-state part alone), 0.09 eV for Cl (3%; 7 molecules; 0.03 eV in the final-state part alone), 0.03 eV for O (2%; 8 molecules; 0.05 eV in the final-state part alone) and 0.09 eV for Ti (3%; 3 molecules; 0.10 eV in the final-state part alone). In tests on a few insulators and semiconductors, a line moved by 0.03 eV on average and 0.16 at most with the holes twice as far apart, at the same coverage (21 holes, in PBEsol); by 0.03 eV on average and 0.10 at most with a thicker slab (9 holes, in PBEsol); by 0.01 eV on average and 0.08 at most with a finer k-mesh (15 holes, in PBEsol); by 0.03 eV on average and 0.13 at most with a cutoff of 600 eV and exact projectors (9 holes, in r²SCAN). Between our thin slabs of one compound, the distance of the substrate's own lines from each other varies by up to about 0.4 eV (0.7 in SrTiO₃). No shift of a surface species from a free molecule was checked against measurements, and such a one also has the error of the face's vacuum level. The lines are for this coverage, and include the field of the species in the other cells. In three PBEsol tests outside metals, a quarter of the coverage moved a line by 0.14 to 0.37 eV, or 14 to 27% of the species' change to the vacuum level. A line also depends on its structure: bonds 0.02 Å shorter moved one molecule's Hf 4f by 0.22 eV.", "substrate": {"about": "Its own lines are of a hole on one atom near the clean slab's middle, which is only 5 Å under its outermost atoms, moved by their initial-state shifts to the mean of that element's atoms there.", "binding_energy_eV": {"Ti 2p3/2": {"r²SCAN": 463.5, "HSE06": 463.84, "PBEsol": 463.03}, "O 1s": {"r²SCAN": 535.65, "HSE06": 535.76, "PBEsol": 535.69}}, "standard_deviation_of_those_atoms'_levels_in_r²SCAN_eV": {"Ti": 0.06, "O": 0.12}, "electronic_permittivity_in_the_slab's_middle_in_r²SCAN": 5.6, "change_of_the_vacuum_level_from_the_clean_face's_in_r²SCAN_eV": 0.48}, "lines": [{"line": "Zr 3d5/2", "atom": "Zr1", "which_is": "Zr in Cl3Zr, bonded to 3 Cl, and to 2 O of the surface", "atoms_like_it_with_itself": 1, "bond_lengths_ang": {"Cl": [2.36, 2.36, 2.44], "surface O": [1.95, 2.22]}, "height_over_the_clean_face's_outermost_heavy_atom_ang": 1.4, "binding_energy_eV": {"r²SCAN": 187.66, "HSE06": 187.71, "PBEsol": 187.24}, "shifts": [{"from": "free ZrCl4's Zr bonded to 4 Cl", "eV": {"r²SCAN": -1.69, "HSE06": -1.64, "PBEsol": -1.72}, "initial-state_part_in_r²SCAN_eV": -0.57, "final-state_part_in_r²SCAN_eV": -1.12}], "in_r²SCAN": {"bader_charge_without_and_with_the_hole_e": [2.48, 2.45], "species'_gain_of_bader_electrons_with_the_hole": 0.38, "correction_for_the_hole's_images_already_included_eV": 2.83}}, {"line": "Cl 2p3/2", "atom": "Cl2", "which_is": "Cl in Cl3Zr, bonded to Zr", "atoms_like_it_with_itself": 3, "bond_lengths_ang": {"Zr": [2.44]}, "hydrogen_bonds": ["accepted from O, 2.27 Å from the H"], "height_over_the_clean_face's_outermost_heavy_atom_ang": 2.5, "binding_energy_eV": {"r²SCAN": 204.12, "HSE06": 204.18, "PBEsol": 204.15}, "shifts": [{"from": "free ZrCl4's Cl bonded to Zr", "eV": {"r²SCAN": -1.88, "HSE06": -1.85, "PBEsol": -1.85}, "initial-state_part_in_r²SCAN_eV": -0.82, "final-state_part_in_r²SCAN_eV": -1.06}], "in_r²SCAN": {"bader_charge_without_and_with_the_hole_e": [-0.66, 0.07], "species'_gain_of_bader_electrons_with_the_hole": 0.19, "range_of_the_like_atoms'_initial-state_shifts_from_this_one_eV": [-0.28, 0.32], "correction_for_the_hole's_images_already_included_eV": 2.94}}, {"line": "O 1s", "atom": "O3", "which_is": "surface O bonded to H and Ti, and to Zr of the species", "atoms_like_it_with_itself": 1, "bond_lengths_ang": {"H": [0.97], "Ti": [1.94], "species Zr": [2.22]}, "height_over_the_clean_face's_outermost_heavy_atom_ang": 0.3, "binding_energy_eV": {"r²SCAN": 537.55, "HSE06": 537.64, "PBEsol": 537.49}, "shifts": [{"from": "the substrate's own line", "eV": {"r²SCAN": 1.9, "HSE06": 1.88, "PBEsol": 1.8}, "initial-state_part_in_r²SCAN_eV": 0.54, "final-state_part_in_r²SCAN_eV": 1.36}], "in_r²SCAN": {"bader_charge_without_and_with_the_hole_e": [-1.24, -0.84], "correction_for_the_hole's_images_already_included_eV": 2.64}}, {"line": "O 1s", "atom": "O4", "which_is": "surface O bonded to Ti, and to Zr of the species", "atoms_like_it_with_itself": 1, "bond_lengths_ang": {"Ti": [1.79], "species Zr": [1.95]}, "height_over_the_clean_face's_outermost_heavy_atom_ang": -0.5, "binding_energy_eV": {"r²SCAN": 535.76, "HSE06": 535.79, "PBEsol": 535.8}, "shifts": [{"from": "the substrate's own line", "eV": {"r²SCAN": 0.11, "HSE06": 0.03, "PBEsol": 0.12}, "initial-state_part_in_r²SCAN_eV": -0.23, "final-state_part_in_r²SCAN_eV": 0.34}], "in_r²SCAN": {"bader_charge_without_and_with_the_hole_e": [-1.15, -0.72], "correction_for_the_hole's_images_already_included_eV": 2.58}}], "agreement_of_the_functionals": {"shifts_whose_sign_they_agree_on": 3, "shifts_whose_sign_they_disagree_on": 0, "other_shifts_within_0.1_eV_of_zero_in_one_or_more": 1, "their_mean_span": "0.07 eV, or 5% of the shifts' mean size"}, "clean_face's_top_atoms'_binding_energies_in_r²SCAN_eV": ["O bonded to H and Ti, 0.1 Å deep: 536.17", "O bonded to H and Ti, 0.1 Å deep: 536.97", "O bonded to 2 Ti, 0.9 Å deep: 535.73", "O bonded to 3 Ti, 1.9 Å deep: 535.79", "O bonded to 3 Ti, 3.5 Å deep: 535.63"], "structure": {"about": "In Å, with z along the outward normal. The atoms with lines are numbered, and the rest of the species and the slab's nearest atoms follow.", "cell_ang": [[11.325, 0.0, 0.0], [0.0, 11.325, 0.0], [0.0, 0.0, 24.0]], "atoms": ["Zr1 0.00 0.00 0.00", "Cl2 1.61 1.39 1.19", "O3 -0.26 1.93 -1.06", "O4 -0.28 -0.56 -1.85", "Cl -2.10 -0.04 1.07", "Cl 0.93 -2.06 0.68", "H -0.08 2.66 -0.46", "Ti -0.30 -1.95 -2.98", "Ti -0.31 2.64 -2.87", "H 3.06 1.84 -0.50", "H -3.53 -1.15 -0.61", "O -0.30 4.32 -2.38", "O 1.58 -1.90 -3.40", "O -2.21 -1.85 -3.37", "O 1.56 2.33 -3.28", "O -2.17 2.34 -3.29", "O -0.34 -3.64 -2.28", "O 3.51 1.64 -1.34", "O -0.31 -1.58 -4.90", "H -4.16 0.62 -1.34", "O -4.05 -0.96 -1.41", "H 3.54 0.09 -1.40", "O 3.42 -0.89 -1.53"]}, "run_times": ["the ground state of a slab in VASP, in PBEsol and then r²SCAN, with its answer to a field (129 atoms): 1,269 s on 16 vCPUs (AMD EPYC).", "the ground state of a slab in VASP, in PBEsol and then r²SCAN and then HSE06 (129 atoms): 3,068 s on 16 vCPUs (Intel Xeon).", "a core hole of a slab in VASP, in PBEsol and then r²SCAN, 4 runs (129 atoms): 806 to 1,104 s each on 16 vCPUs (AMD EPYC, Intel Xeon).", "a core hole of a slab in VASP, in PBEsol and then r²SCAN and then HSE06, 4 runs (129 atoms): 2,336 to 3,692 s each on 16 vCPUs (AMD EPYC, Intel Xeon)."]}